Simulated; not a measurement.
{"formula": "GdRhTe", "space_group": "F-43m", "property": "Mössbauer parameters", "of": {"nucleus": "155Gd"}, "method": {"name": "r²SCAN", "program": "dft", "known_error": "In our tests its isomer shifts missed 17 measured ones by 0.02 mm/s on average, of a range of 0.7."}, "notes": ["The parameters are for atoms at rest. Velocities are for the γ ray of 86.5 keV.", "The isomer shift is against a source in SmPd₃, from the density at the nucleus by a straight line that is fitted to the measured shifts of 17 sites. Thirteen of those sites are in closely related silicides, and none is in an oxide.", "The values leave out spin–orbit coupling.", "The remaining notes are on the crystal's structure and ground state.", "r²SCAN can choose the wrong magnetic order, or give one to a crystal that really has none."], "caution": "The crystal's structure or ground state is in some doubt; see the notes after the results.", "structure": {"cell": {"a": 6.544}, "sites": [["Gd", "4a", 0, 0, 0], ["Rh", "4c", 0.25, 0.25, 0.25], ["Te", "4b", 0.5, 0.5, 0.5]], "relaxed_in": "r²SCAN", "starting_structure": "a calculated one from the Open Quantum Materials Database"}, "values": {"sites": {"Gd": {"isomer_shift_mm_per_s": 0.43, "quadrupole_coupling_mm_per_s": 0}}}, "ground_state": {"method": "r²SCAN", "program": "dft", "energy_above_hull_meV_per_atom": 0, "magnetic_order": "ferromagnetic"}, "notes_on_the_results": {"notes": ["No hyperfine field is given, since in our tests at Eu and Gd its contact part was 3 to 8 times the whole measured field.", "The remaining notes are on the crystal's structure and ground state.", "In r²SCAN, a gap as narrow as this crystal's is often half the real one, or less."]}, "run_times": {"this_property": ["r²SCAN single point with electric field gradients (3 atoms, 8×8×8 k-mesh, spin-polarised): 37 s on 4 vCPUs (Intel Xeon)."]}}